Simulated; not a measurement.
{"formula": "Y2NiIr", "space_group": "P2_1/m", "property": "Mössbauer parameters", "of": {"nucleus": "193Ir"}, "method": {"name": "r²SCAN", "program": "dft", "known_error": "These runs use's own PAW data, which differ from the ground state's."}, "notes": ["Spin–orbit coupling is left out, which can move the gradients at and beside Ir. In our tests it moved some heavy elements' by next to nothing, and Bi's in Bi₂Se₃ by over half."], "caution": "The crystal's structure or ground state is in some doubt; see the notes after the results.", "structure": {"cell": {"a": 5.628, "b": 4.047, "c": 7.805, "beta": 110.33}, "sites": [["Y", "2e", 0.2123, 0.25, 0.4316], ["Y", "2e", 0.215, 0.25, 0.9252], ["Ni", "2e", 0.6466, 0.25, 0.7887], ["Ir", "2e", 0.642, 0.25, 0.284]], "relaxed_in": "r²SCAN", "starting_structure": "a calculated one from the Open Quantum Materials Database"}, "values": {"sites": {"Ir": {"isomer_shift_mm_per_s": 2.45, "quadrupole_splitting_mm_per_s": 2.4, "Vzz_1e21_V_per_m2": 15.1, "asymmetry": 0.47, "Vzz_axis": "along c"}}}, "ground_state": {"method": "r²SCAN", "program": "dft", "energy_above_hull_meV_per_atom": 6, "magnetic_order": "none"}, "notes_on_the_results": {"notes": ["The parameters are for atoms at rest. Velocities are for the γ ray of 73 keV. The splitting has the sign of eQVzz, for the ground level's tabulated quadrupole moment Q of +751 mb (Stone, IAEA, INDC(NDS)-0833, 2021).", "By Löwdin's projections in the DFT code, Ir's d orbitals hold 8.24 electrons, and dxy + dx²−y² − (dxz + dyz)/2 − dz² is −0.04, with z along the axis of Vzz. These counts move charge from anions to cations, so they compare only between sites with like neighbours, and to about 0.03 electron. A positive imbalance makes Vzz more positive, but uneven p orbitals, which aren't counted, often outweigh it.", "The isomer shift is against Ir metal, from the density at the nucleus by a straight line that is fitted to the measured shifts of 7 sites. So few sites make the known error itself unsure, and five of them are complex ions, which we calculated in salts of our own choice.", "The remaining notes are on the crystal's structure and ground state.", "Learned potentials relaxed some other structures of this formula and put them higher, and DFT didn't calculate them, so one may still be lower."]}, "run_times": {"this_property": ["r²SCAN single point with electric field gradients (8 atoms, 2,376 k-points): 95 s on 16 vCPUs (Intel Xeon).", "r²SCAN single point with electric field gradients on a coarser k-mesh as a check (8 atoms, 1,080 k-points): 2.2 min on 4 vCPUs (Intel Xeon).", "r²SCAN single point (8 atoms, 560 k-points): 16 s on 16 vCPUs (AMD EPYC).", "Together these used 38 vCPU-minutes."]}}